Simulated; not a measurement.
{"formula": "NaBH4", "space_group": "P4_2/nmc", "property": "point defect", "of": {"defect": "Si on B's site"}, "method": {"name": "DD-RSH-CAM supercell at one k-point, with the atoms held where r²SCAN left them after a search in PBEsol, and corrected for its size", "program": "VASP 6.6.1, with our DFT code for the band gap and the permittivities, and pydefect 0.10.1 for the correction", "known_error": "Seventeen donors' levels were 0.19 eV from measured ones on average, but the six deeper than 0.1 eV were 0.4 off and the worst 1.7."}, "notes": ["Charges from +1 to −1 were calculated, in a supercell of 96 atoms whose images lie 10.4 Å apart. There, at one mean-value k-point, away from Γ, VASP relaxed twelve defect structures with PBEsol, and then, with r²SCAN, the best at each charge that the defect held. A relaxation stops, often at its first step in the second functional, once it is predicted to gain under 4 meV more in the first or 8 meV in the second, and that gain is counted. One that runs out of steps may have up to 50 meV left. The size correction (after Kumagai and Oba) uses a static permittivity of 4.9 to 7.6 by axis.", "Only the nearest neighbours are listed, so longer bonds may be left out.", "The remaining notes are on the crystal's structure and ground state.", "The gap in r²SCAN is typically 20 to 30% too narrow, by our tests."], "caution": "Some of these results are doubtful; see the notes after them.", "values": {"host_band_gap_eV": 9.95, "stable_charges": [1, -1], "further_charges_may_be_stable": true, "transition_levels": [{"charges": "+1/-1", "above_valence_band_eV": 6.73, "below_conduction_band_eV": 3.22}]}, "structure": {"origin_choice": 2, "cell": {"a": 4.294, "c": 5.802}, "sites": [["Na", "2a", 0.75, 0.25, 0.75], ["B", "2b", 0.75, 0.25, 0.25], ["H", "8g", 0.25, 0.5175, 0.6295]], "relaxed_in": "r²SCAN", "starting_structure": "a calculated one from the Materials Project"}, "ground_state": {"method": "r²SCAN", "program": "our DFT code", "energy_above_hull_meV_per_atom": 0, "magnetic_order": "none"}, "notes_on_the_results": {"notes": ["VASP then ran DD-RSH-CAM on three of the defect's structures and on the perfect cell, with the atoms held. Those are the states that were stable in r²SCAN or might become so, and the hybrid hasn't tested any other charge. The valence-band top is the perfect cell's highest level, moved by r²SCAN's step from its k-point to the true top, and the gap of 9.9 eV is DD-RSH-CAM's by our DFT code. DD-RSH-CAM's share of exact exchange falls from 100% at short range to 40% at long range, which is the inverse of the crystal's electronic permittivity, and is half way between at 0.4 Å.", "As the Fermi level rises through the gap, the defect's charge goes from +1 to −1. (+1/−1) lies 6.73 eV above the valence-band top and 3.22 eV below the conduction-band bottom. It takes more than one electron at once, but there the charge 0 lies 0.08 eV higher, so near that a negative U isn't shown.", "Counting from the valence-band top, the study from r²SCAN's energies, in HSE06's gap of 7.6 eV, has (+1/−1) at 5.16 eV. That puts (+1/−1) 2.46 eV below HSE06's conduction-band bottom.", "At a charge of +1, it has 4 H at 1.47 Å, where B had 4 H at 1.22 Å. At a charge of −1, it has 4 H at 1.52 to 1.68 Å, where B had 4 H at 1.22 Å, and 2 H atoms have moved 1.2 Å off their sites.", "At a charge of −1 at least one starting structure didn't settle, or rearranged the whole cell, and is left out."]}, "run_times": {"this_property": ["Our DFT code, r²SCAN DFPT permittivity and Born charges with their ground state (12 atoms, 96 k-points, further k-points of its own for the field's response): 9 s on 4 vCPUs (Intel Xeon).", "Our DFT code, RPA@r²SCAN dielectric matrix at one q-point with its ground state (12 atoms, 4 k-points, 960 empty bands, 150 eV screening cutoff): 8 s on 16 vCPUs (AMD EPYC).", "Our DFT code, DD-RSH-CAM single point (12 atoms, 54 k-points): 9 s on 16 vCPUs (AMD EPYC).", "Our DFT code, DD-RSH-CAM's screened stand-in single point with band energies (12 atoms, 54 k-points, bands at 4 k-points): 15 s on 16 vCPUs (AMD EPYC).", "Our DFT code, r²SCAN single point, 2 runs (12 atoms): 5 s (96 k-points) and 5 s (360 k-points) on 4 vCPUs (Intel Xeon).", "Our DFT code, HSE06 single point with band energies (12 atoms, 54 k-points, bands at 4 k-points): 10 s on 16 vCPUs (AMD EPYC).", "Our DFT code, r²SCAN single point with band energies (12 atoms, 245 k-points, bands at 4 k-points): 4 s on 4 vCPUs (AMD EPYC).", "Our DFT code, r²SCAN DFPT Γ-point phonons, permittivity and Born charges with their ground state (12 atoms, 96 k-points, further k-points of its own for the field's response): 17 s on 4 vCPUs (Intel Xeon Platinum 8488C).", "pydefect, finite-size charge corrections, 12 runs: 2 to 3 s each on 4 vCPUs, summing to 30 s.", "Its runs, timed or not, include those on the perfect crystal, and the semilocal search for the defect's structures."]}}